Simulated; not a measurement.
{"formula": "BP", "space_group": "R-3m", "property": "phonon spectrum", "method": {"name": "harmonic phonons by finite displacements in r²SCAN", "program": "The DFT code for the forces and phonopy 4.13 for the interpolation, with our own scripts for the force constants and sums", "known_error": "In our tests of r²SCAN on insulators without moments, the highest optical frequency at Γ, without any longitudinal shift, was typically 1.3% from the measured one (91 crystals) and the entropy at 298 K 1.2% (62), with nine in ten within about 6 and 4%, but one soft polar mode was 30% too low."}, "notes": ["The force constants are from frozen waves at 8 distinct wavevectors, on a superlattice that is at least 12 Å across.", "The LO–TO splitting is from Born charges and ε∞ found by perturbation theory with r²SCAN.", "The sums over the modes are given whether or not the crystal survives to each temperature, and leave out anharmonicity and thermal expansion.", "An instability between the calculated wavevectors could be missed, as could a weak one to a uniform strain.", "The Debye temperature is that of a Debye spectrum with the same mean frequency, and can lie far from the usual one, which rests on the sound waves.", "The dispersion's lines are in the reciprocal axes of the conventional cell, and run from Γ up to the wave that doubles the primitive cell. A point with * is interpolated, which is least sure for the lowest branches, and can make a real mode imaginary. At ζ = 0 the longitudinal modes have their shift for that direction.", "Wavevectors q are in the reciprocal axes of the conventional cell."], "values": {"has_imaginary_modes": false, "highest_frequency_cm-1": 848, "optical_frequencies_at_gamma_cm-1": [211, 211, 524, 634, 765, 765, 830, 830, 842], "frequencies_at_zone_boundary_cm-1": {"q = (0, 0, 3/2)": [171, 171, 176, 176, 330, 373, 672, 770, 770, 810, 810, 848], "q = (0, 1/2, 1)": [233, 238, 302, 346, 524, 545, 574, 702, 724, 788, 798, 828], "q = (1/2, 0, 1/2)": [278, 289, 313, 452, 456, 496, 562, 705, 725, 762, 773, 813]}, "dispersion_cm-1": {"(ζ, 0, 0)": {"ζ = 0": [0, 0, 0, 211, 211, 524, 634, 765, 767, 830, 830, 842], "ζ = 3/8*": [231, 257, 304, 410, 468, 504, 548, 705, 733, 781, 795, 814], "ζ = 3/4": [236, 245, 263, 350, 374, 433, 612, 727, 746, 777, 793, 838], "ζ = 9/8*": [157, 195, 221, 261, 265, 439, 647, 753, 765, 809, 814, 837], "ζ = 3/2": [233, 238, 302, 346, 524, 545, 574, 702, 724, 788, 798, 828]}, "(ζ, ζ, 0)": {"ζ = 0": [0, 0, 0, 211, 211, 524, 634, 765, 767, 830, 830, 842], "ζ = 1/6*": [202, 250, 320, 341, 393, 504, 559, 720, 728, 800, 805, 814], "ζ = 1/4": [267, 334, 389, 414, 439, 501, 530, 689, 692, 781, 788, 806], "ζ = 1/3*": [291, 358, 393, 433, 455, 510, 523, 662, 671, 784, 787, 810], "ζ = 1/2": [233, 238, 302, 346, 524, 545, 574, 702, 724, 788, 798, 828]}, "(0, 0, ζ)": {"ζ = 0": [0, 0, 0, 211, 211, 524, 653, 765, 765, 830, 830, 842], "ζ = 3/8*": [51, 51, 92, 210, 210, 511, 656, 765, 765, 828, 828, 843], "ζ = 3/4*": [99, 99, 182, 206, 206, 477, 663, 766, 766, 822, 822, 845], "ζ = 9/8*": [141, 141, 195, 195, 268, 424, 669, 768, 768, 814, 814, 848], "ζ = 3/2": [171, 171, 176, 176, 330, 373, 672, 770, 770, 810, 810, 848]}}, "density_of_states": {"bin_width_cm-1": 50, "percent_of_modes": [0, 0, 1, 2, 6, 10, 8, 6, 5, 7, 5, 5, 2, 5, 10, 14, 13]}, "mean_frequency_cm-1": 541, "mean_frequency_by_element_cm-1": {"B": 672, "P": 410}, "debye_temperature_of_the_mean_frequency_K": 1038, "widest_gap_cm-1": 0, "zero_point_energy_meV_per_atom": 100.6, "vibrational_free_energy_meV_per_atom": {"50 K": 101, "100 K": 100, "200 K": 97, "298 K": 90, "600 K": 37, "1000 K": -83}, "vibrational_entropy_J_per_K_mol_atoms": {"50 K": 0.1, "100 K": 1.0, "200 K": 5.1, "298 K": 9.9, "600 K": 22.8, "1000 K": 34.4}, "isochoric_heat_capacity_J_per_K_mol_atoms": {"50 K": 0.4, "100 K": 2.9, "200 K": 9.5, "298 K": 14.7, "600 K": 21.4, "1000 K": 23.6}, "isochoric_specific_heat_at_298_K_J_per_g_K": 0.703, "mean_on_site_force_constant_N_per_m": {"B": 308, "P": 356}, "rms_displacement_along_one_axis_at_298_K_Å": {"B": 0.061, "P": 0.053}, "rms_displacement_along_one_axis_at_0_K_Å": {"B": 0.052, "P": 0.04}, "rms_displacement_by_axis_at_298_K_Å": {"B": {"c": 0.062, "perpendicular to c": 0.061}, "P": {"c": 0.053, "perpendicular to c": 0.053}}}, "measured": ["Measured on BP (F-43m): Debye temperature 985 K.", "Measured on BP (F-43m): heat capacity 31.34 J/(mol K), or 15.67 J/(K·mol of atoms) (300 K, handbook value).", "Measured on BP (F-43m): heat capacity 29.6 J/(mol K) (300 K).", "Measured on BP (zinc blende, F-43m): highest zone-centre phonon 794 cm⁻¹ (300 K, Raman scattering).", "Measured on BP (cubic, F-43m): standard entropy 6.4 cal/(mol K) (298 K).", "Measured on BP (zincblende, F-43m): standard entropy 26.8 J/(mol K) (298.15 K)."], "structure": {"cell": {"a": 3.213, "c": 15.731}, "sites": [["B", "6c", 0, 0, 0.0564], ["P", "6c", 0, 0, 0.43]], "relaxed_in": "r²SCAN", "starting_structure": "a calculated one from the Alexandria database"}, "ground_state": {"method": "r²SCAN", "program": "dft", "energy_above_hull_meV_per_atom": 107, "magnetic_order": "none"}, "notes_on_the_results": {"notes": ["The optical frequencies at Γ are without the shift of the longitudinal modes, which takes none above the highest.", "The zone's boundary is listed only where a wave doubles the cell. The softest mode there has 71% of its kinetic energy on P and 29% on B, and moves the atoms mostly perpendicular to c.", "The spectrum has no gap wider than 6 cm⁻¹.", "The remaining notes are on the crystal's structure and ground state.", "The crystal lies 107 meV per atom above another structure of this formula, a measured one (COD 9008835) in space group F-43m.", "At its size, the gap in r²SCAN is typically 20 to 40% too narrow, by our tests, and can be under half the real one."]}, "run_times": {"this_property": ["r²SCAN single point, 5 runs (4 atoms, 1,600 k-points): 6 to 15 s each on 4 vCPUs (AMD EPYC), summing to 64 s.", "r²SCAN single point, 24 runs: from 7 s (8 atoms, 800 k-points) to 17 s (16 atoms, 400 k-points) on 16 vCPUs (AMD EPYC), summing to 4.8 min.", "r²SCAN DFPT permittivity and Born charges with their ground state (4 atoms, 338 k-points, further k-points of its own for the field's response): 13 s on 4 vCPUs (AMD EPYC).", "phonopy, phonon spectrum and thermal properties from given force constants (4 atoms): 2 s on 4 vCPUs (AMD EPYC).", "phonopy, phonon density of states from given force constants (4 atoms): 2 s on 4 vCPUs (AMD EPYC).", "phonopy, phonon dispersion from given force constants (4 atoms): 2 s on 4 vCPUs (AMD EPYC).", "Together these used 83 vCPU-minutes."]}}